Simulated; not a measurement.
{"material": "amorphous SrTiO₃", "defect": "Nb in place of Ti", "method": "These results are calculated by density functional theory, in the hybrid HSE06 unless a key names another functional. The film is modelled by 6 periodic cells, with no surface, which were chosen from 8 for a low energy and a wide gap. First the learned potential PET-MAD-S 1.6 quenched them from the melt at about 60 K/ps, with springs to keep hot anions from pairing. r²SCAN then aged each by keeping whichever of over 100 local disturbances lowered it, and r²SCAN+rVV10 relaxed it to zero stress. Plain r²SCAN then relaxed its atoms once more. Each site is a random Ti atom of a cell. The film only relaxes about the defect, and isn't melted or annealed with it, so an impurity that was there during growth may be bonded otherwise. Our plane-wave PAW DFT code relaxed each charge at fixed volume and spin, first in r²SCAN (500 eV) from distorted starts and from the neighbouring charges' structures, and then in HSE06 (450 eV) from the best of those, at Γ. Spin–orbit coupling and zero-point motion are left out. Charged cells have Kumagai and Oba's correction, and vertical levels that of Gake et al., both in our own code, with the film's dielectric constants from perturbation theory in r²SCAN, at Γ in one to three of its cells.", "known_error": "In our tests, mostly on vacancies, H and main-group guests in oxides and nitrides, a site's thermodynamic level in HSE06 moved by 0.05 eV in VASP at the same structures (root mean square), by 0.2 in a cell four times as large, and by 0.2 with 60% more starts, which moved a mean of six sites by 0.1. Most hardly moved, and a few by 1 eV or more. Those starts moved HSE06's vertical levels by 0.4 eV, and formation energies in both HSE06 and r²SCAN by 0.2, apart from two sites in Si₃N₄. Where we compared them, HSE06's gaps of such cells lay from about 1.5 eV under measured ones (SiO₂ and AlN) to about 1 over (Nb₂O₅), so whether a level near an edge is in a real film's gap isn't settled.", "check_against_measurements": "In HSE06, eleven vertical levels in amorphous oxides were 0.9 eV from measured absorption, photoemission and detrapping energies (root mean square), which misses our bar of 0.6, though an absorption also has the attraction that these leave out. The error in a change was 1.2 eV, against 2.1 for predicting none. HSE06's thermodynamic levels in two silicate glasses failed against redox potentials in melts: under 80% of pairs were in order, and changes were worse than predicting none. A melt compensates each charge and these cells don't, and the errors follow the defect's charge, by about 1 eV for each unit.", "definitions": "A level is the Fermi level at which two relaxed charges are equal in energy, whatever barrier lies between them. A vertical level keeps the atoms of its first charge, and has no attraction between electron and hole. Each method's edges are its own highest filled and lowest empty levels of the same cell with nothing added. They can be tail states, and they and the film's own traps can lie on the miscoordinated atoms that a fast quench leaves. U is the level at which a charge gains an electron less that at which it loses one. It is given only at sites where every carrier is on or beside the defect, and the spin on the Nb changes in both steps with no bond between anions made or broken, so its mean needn't be the difference of the mean levels. A carrier counts as spread if under about half of it lies in a sphere of 15 atoms' volume. So small a cell can't hold a shallow, hydrogen-like state. A state with no unpaired electron is spin-restricted. Each method has its own state of each charge, which is the lowest that it found, except that one with a spread carrier has to be 0.7 eV lower to count, and one with a carrier trapped elsewhere 0.5 eV. Charges that weren't tried can be lower, as the film itself can trap further carriers. A bond is any contact within 0.45 Å of the covalent radii's sum that no third atom bridges at over 80°. Formation energies have the Fermi level at the method's own valence edge, and exchange atoms with bcc Nb and ω-Ti. They leave out what the glass itself gained, where undoing the defect shows a gain. If the Nb held all the change, its formal valence would be the charge plus 4. An atom's spin or share is that in its Voronoi cell.", "charges_tried": ["+1", "0", "−1"], "site": "3 of 6", "place_angstrom": [10.87, 10.64, 9.9], "bonds_of_the_Ti_that_was_there_in_r2scan": "O at 1.78, O at 1.85, O at 1.95, O at 2.00, O at 2.13, O at 2.23 Å", "the_host_cells_atoms_by_number_of_bonds_in_r2scan": {"O": {"3": 5, "4": 50, "5": 7, "6": 1}, "Sr": {"6": 7, "7": 8, "8": 5, "9": 1}, "Ti": {"4": 3, "5": 11, "6": 7}}, "structure_before_relaxing_made_from_the_r2scan_host": {"lattice_angstrom": [[11.276, 0.061, 0.362], [0.058, 11.04, -0.125], [0.376, -0.13, 12.025]], "positions_angstrom": {"O1": [2.14, 9.88, 2.9], "O2": [3.63, 4.56, 11.23], "O3": [3.22, 4.97, 8.41], "O4": [2.1, 11.0, 0.43], "O5": [11.29, 9.67, 11.74], "O6": [5.73, 1.64, 10.66], "O7": [7.1, 1.14, 0.83], "O8": [6.98, 6.11, 3.68], "O9": [2.59, 9.4, 5.46], "O10": [4.28, 10.55, 9.58], "O11": [4.63, 5.08, 3.17], "O12": [5.54, 3.71, 0.81], "O13": [1.53, 6.75, 10.02], "O14": [5.35, 9.68, 12.7], "O15": [8.97, 7.04, 8.96], "O16": [0.37, 9.31, 8.55], "O17": [8.07, 4.92, 1.52], "O18": [10.39, 0.98, 8.86], "O19": [9.94, 7.05, 2.75], "O20": [-0.15, 11.78, 5.2], "O21": [0.63, 2.52, 0.6], "O22": [6.67, 8.73, 8.62], "O23": [0.37, 2.01, 3.26], "O24": [2.42, 8.28, 0.55], "O25": [10.29, 5.78, 11.93], "O26": [4.2, 2.72, 5.02], "O27": [6.93, 2.51, 6.36], "O28": [7.71, 4.92, 7.4], "O29": [10.54, 0.25, 1.98], "O30": [6.43, 3.23, 3.22], "O31": [10.13, 1.13, 11.49], "O32": [0.64, 5.27, 1.4], "O33": [10.93, 3.56, 9.68], "O34": [10.04, 6.41, 5.45], "O35": [6.11, 11.62, 7.82], "O36": [1.06, 6.45, 7.1], "O37": [7.2, 9.19, 2.48], "O38": [3.29, 2.39, 9.82], "O39": [5.06, 2.98, 8.04], "O40": [6.09, 7.84, 5.69], "O41": [0.86, 4.46, 4.18], "O42": [3.58, 0.94, 7.33], "O43": [8.44, 3.21, 11.34], "O44": [5.76, 6.49, 1.13], "O45": [10.09, 4.33, 3.09], "O46": [8.73, 1.11, 3.95], "O47": [5.36, 5.22, 5.94], "O48": [4.18, 8.35, 2.67], "O49": [6.08, 4.64, 9.6], "O50": [1.18, 0.4, 10.26], "O51": [10.3, 9.67, 4.11], "O52": [8.26, 2.51, 8.84], "O53": [4.23, 1.44, 2.59], "O54": [9.02, 9.31, 6.89], "O55": [5.28, 0.24, 5.3], "O56": [1.52, 2.73, 6.12], "O57": [1.11, 7.37, 3.73], "O58": [2.7, 3.57, 2.29], "O59": [9.91, 3.28, 6.23], "O60": [3.58, 7.83, 8.31], "O61": [3.52, 6.88, 4.87], "O62": [9.04, 9.82, 9.95], "O63": [7.53, 8.25, 11.92], "Sr64": [7.97, 4.18, 5.0], "Sr65": [3.69, 2.02, 12.33], "Sr66": [10.15, 5.21, 7.72], "Sr67": [8.67, 10.24, 0.58], "Sr68": [9.08, 2.47, 1.73], "Sr69": [6.44, 10.2, 10.55], "Sr70": [2.88, 4.71, 5.82], "Sr71": [5.87, 6.55, 7.92], "Sr72": [1.45, 1.84, 8.29], "Sr73": [8.78, 0.91, 6.92], "Sr74": [6.44, 11.49, 3.05], "Sr75": [0.22, 8.78, 1.76], "Sr76": [10.63, 7.65, 10.56], "Sr77": [1.16, 4.5, 11.0], "Sr78": [7.72, 5.71, 11.25], "Sr79": [2.66, 0.68, 4.68], "Sr80": [0.17, 8.72, 6.07], "Sr81": [8.3, 8.18, 4.55], "Sr82": [3.26, 5.99, 1.32], "Sr83": [2.47, 9.2, 10.27], "Sr84": [4.75, 9.56, 6.96], "Ti85": [6.33, 5.07, 2.27], "Ti86": [11.11, 6.03, 4.12], "Ti87": [11.38, 2.72, 5.44], "Ti88": [0.38, 0.63, 0.08], "Ti89": [5.36, 6.47, 4.74], "Ti90": [2.29, 6.6, 8.41], "Ti91": [4.55, 3.09, 3.28], "Ti92": [6.87, 2.4, 11.86], "Ti93": [0.91, 3.57, 2.28], "Ti94": [6.06, 8.39, 1.34], "Ti95": [9.81, 5.61, 1.68], "Ti96": [2.75, 8.32, 4.05], "Ti97": [10.36, 0.39, 3.93], "Ti98": [4.26, 4.02, 9.63], "Ti99": [9.67, 2.36, 10.08], "Ti100": [4.56, 1.1, 8.98], "Ti101": [6.92, 3.5, 8.09], "Ti102": [8.45, 8.73, 8.5], "Ti103": [3.23, 9.59, 1.41], "Ti104": [5.26, 1.64, 6.4], "Nb105": [10.87, 10.64, 9.9]}}, "gap_in_hse06_ev": 4.63, "gap_in_r2scan_ev": 3.29, "levels": [{"charges": "+1/0", "above_valence_edge_in_hse06_ev": 4.04, "below_conduction_edge_in_hse06_ev": 0.59, "above_valence_edge_in_r2scan_ev": 2.99}, {"charges": "0/−1", "above_valence_edge_in_hse06_ev": 3.58, "below_conduction_edge_in_hse06_ev": 1.05, "above_valence_edge_in_r2scan_ev": 3.5, "notes_on_hse06": ["Here a carrier lies mainly on the film's atoms beyond the defect's first neighbours at charge −1, in a trap that the film has anyway or that the defect made."]}, {"charges": "+1/−1", "above_valence_edge_in_hse06_ev": 3.81, "below_conduction_edge_in_hse06_ev": 0.82, "above_valence_edge_in_r2scan_ev": 3.24, "notes_on_hse06": ["Here a carrier lies mainly on the film's atoms beyond the defect's first neighbours at charge −1, in a trap that the film has anyway or that the defect made."]}], "vertical_levels": [{"from_charge": "0", "to_charge": "+1", "above_valence_edge_in_hse06_ev": 2.88, "below_conduction_edge_in_hse06_ev": 1.75}], "states_in_hse06": [{"charge": "+1", "unpaired_electrons": 0, "lowest_of_the_charges_tried_at_fermi_levels": "below 3.81 eV", "formation_energy_in_r2scan_ev": -0.88, "correction_included_in_hse06_ev": 0.18, "bonds_of_the_added_Nb": "O at 1.83, O at 1.89, O at 1.95, O at 2.02, O at 2.08, O at 2.18 Å", "unpaired_electrons_tried_in_either_method": [0], "starts": {"HSE06": 1, "r²SCAN": 6}, "largest_force_ev_per_angstrom": 0.014, "relaxed_positions_of_atoms_that_moved_over_0.15_angstrom": {"O3": [3.07, 4.86, 8.46], "Sr72": [1.54, 1.99, 8.32]}}, {"charge": "0", "unpaired_electrons": 1, "carriers": "on or beside the defect", "formation_energy_in_r2scan_ev": 2.11, "bonds_of_the_added_Nb": "O at 1.84, O at 1.99, O at 2.03, O at 2.12, O at 2.14, O at 2.19 Å", "atoms_with_most_spin": [{"atom": "Nb105", "spin": 0.67}], "other_minima": [{"uncorrected_energy_over_this_in_hse06_ev": -0.48, "unpaired_electrons": 1, "carriers": "some trapped elsewhere in the film"}], "unpaired_electrons_tried_in_either_method": [1], "starts": {"HSE06": 2, "r²SCAN": 9}, "largest_force_ev_per_angstrom": 0.048, "relaxed_positions_of_atoms_that_moved_over_0.15_angstrom": {"O52": [8.28, 2.66, 8.8]}}, {"charge": "−1", "unpaired_electrons": 2, "carriers": "some trapped elsewhere in the film", "lowest_of_the_charges_tried_at_fermi_levels": "above 3.81 eV", "formation_energy_in_r2scan_ev": 5.6, "correction_included_in_hse06_ev": 0.05, "bonds_of_the_added_Nb": "O at 1.82, O at 1.90, O at 1.93, O at 2.04, O at 2.08, O at 2.20 Å", "atoms_with_most_spin": [{"atom": "Ti88", "spin": 0.86, "from_the_added_atom_angstrom": 2.9, "bonds": "O at 1.93, O at 2.00, O at 2.04, O at 2.07, O at 2.21, O at 2.30 Å"}, {"atom": "Ti86", "spin": 0.78, "from_the_added_atom_angstrom": 7.5, "bonds": "O at 1.80, O at 1.99, O at 2.06, O at 2.18, O at 2.21, O at 2.38 Å"}], "other_minima": [{"uncorrected_energy_over_this_in_hse06_ev": 0.52, "unpaired_electrons": 0, "carriers": "on or beside the defect"}], "unpaired_electrons_tried_in_either_method": [0, 2], "starts": {"HSE06": 2, "r²SCAN": 12}, "largest_force_ev_per_angstrom": 0.034, "relaxed_positions_of_atoms_that_moved_over_0.15_angstrom": {"O3": [3.03, 4.81, 8.47], "O4": [2.28, 10.95, 0.36], "O6": [5.8, 1.51, 10.71], "O15": [9.02, 7.11, 8.82], "O19": [9.84, 7.18, 2.6], "Sr72": [1.55, 2.01, 8.35], "Sr78": [7.62, 5.62, 11.36], "Sr80": [0.17, 8.63, 5.94]}}]}